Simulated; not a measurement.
{"what": "The passage of one N₂ molecule from the gas through graphene with a ten-atom hole (two fused rings) whose 8 rim atoms each carry one H.", "series": ["Gases through graphene with a ten-atom hole (two fused rings) whose 8 rim atoms each carry one H (the gas changes)", "N₂ through openings in graphene (the opening changes)", "N₂ through sheets with a ten-atom hole (two fused rings) whose 8 rim atoms each carry one H (the sheet changes)"], "method": "Plane-wave PAW DFT in VASP 6.6.1, with Gaussian smearing of 0.05 eV, and a correction of the energy for the cell's dipole. Structures, and every value that names no other method, are from r²SCAN+rVV10 on a shifted 2×2 k-mesh, at its own lattice constant. Structures, paths and vibrations are on quicker settings (450 eV, coarser grids and softer datasets), and the values under energies are single points at 500 eV. At each minimum and top the next lower total moment was tried too. So was the next higher, if the free guest and the empty sheet have that much, if moments were opposed, or if the gap for turning a spin was under 1.2 eV. Where a low-lying state had two or more unpaired electrons on separate atoms, one start with those opposed was tried as well. The values of HSE06+D3(BJ), rev-vdW-DF2, RPBE+D3(0) are single points at those structures, from r²SCAN+rVV10's lowest spin state and any of another total within 0.4 eV, and not their own minima or saddles. D3 is added by the library dftd3, with no three-body term. Each value under energies includes the change that r²SCAN+rVV10 gave on a shifted 4×4 k-mesh. The periodic cell is neutral, with one guest, and the sheet free-standing, with no substrate or field. Spin is collinear, with no spin–orbit coupling. Energies are static, with no zero-point or thermal terms, except where they say so.", "search": "The learned potential PET-MAD-S 1.6 proposed the structures. It relaxed the gas from 36 random places and turns within the sheet, each at a fixed height and within 3.3 Å of the defect's middle, and from ten above it. From 2 of the lowest of those in which the gas and the sheet stayed whole, it pulled the gas out to both sides, which gave 2 whole ways through. r²SCAN+rVV10 followed the lowest from end to end, by our own optimiser: each image was relaxed across the path, with a spring to its proposed place, and the saddles of any highest humps were then converged with no spring. A saddle's order was tested only in the gas's own vibrations. Minima were relaxed in r²SCAN+rVV10 with every atom free and the cell fixed. No way was tried on which the gas comes out in pieces or changes atoms with the sheet, and reactions weren't searched for, so a lower route or minimum may exist.", "lab_check": "This kind missed four of its five marks against measurements, in r²SCAN+rVV10, one of them only for want of two rates. The barriers out of bilayer silica's cage for Ar, Kr and Xe are 1% under, 11% over and 22% over those that we infer from release temperatures on Ru (Zhong et al., Adv. Funct. Mater. 29, 1806583), so their rise from Ar to Xe is 57% too steep. Ten wells on graphene are 19% deeper in all than values scaled from graphite's, and neon's twice as deep. Three wells' heights are within 4%. Of twelve measured limits on rates through perfect sheets, ten are met, and for two we have no rate. We found no measured barrier for a known vacancy, boundary or hole, so those are unchecked.", "known_errors": "The search can miss a lower path or minimum. Eight random cases were searched again, harder and from another seed: seven gave the same within 2 meV, and one a top 16% higher. In cells 1.8 times as large, three cases on graphene and h-BN had tops and wells within 7%. The other functionals are at the main one's lattice constant, so part of their spread is strain. In graphene and h-BN, RPBE gains about 0.8 eV for each Å by which the sheet's bonds lengthen in all, which can be most of a low barrier, and rev-vdW-DF2 a third of that. On the chalcogenides that turns the relaxations' noise into up to 0.01 eV, or all of helium's well. ", "definitions": "Energies count from the free, relaxed gas and the empty sheet, unless they say otherwise. The path runs from above the sheet to below it. A height is that of the gas's centre of mass over the sheet's middle plane, as that lies about the opening. A well is a minimum in which the gas is whole, and none of its atoms lies within 1.2 times their covalent radii's sum of one of the sheet's. A minimum that fails that test counts as bonded, but for a noble gas's. The energy that is simply called the well's is that of the lowest before the path's first hump, or where the faces are alike, of any deeper one after its last, whose mirror image would come first. One within the opening is any between the first and last humps, and can lie outside the sheet. The contacts are the shortest, and the tightest for the atoms' covalent radii, and needn't be whole shells. An element's widening is the mean move, away from the gas and within the sheet's plane, of its atom that is nearest to the gas and any up to 0.3 Å further. A tilt is the angle of the molecule's axis from the upward normal.", "empty_sheet": {"cell": "C86H8", "lattice_constant_A": 2.456, "faces_are_alike": true, "widest_straight_channel_radius_to_the_nuclei_A": 2.15, "buckling_A": 0.02, "cell_moment_muB": 0, "about": "This is the lowest form that was found from starts near the plain cut. One whose atoms have hopped to other sites could be lower.", "largest_move_as_the_opening_relaxed_A": 0.33}, "free_gas": {"bonds_A": ["N–N 1.098"], "moment_muB": 0}, "energies": {"top_over_the_free_gas_eV": {"r²SCAN+rVV10": 0.237, "HSE06+D3(BJ)": 0.352, "rev-vdW-DF2": 0.194, "RPBE+D3(0)": -0.012}, "well_over_the_free_gas_eV": {"r²SCAN+rVV10": -0.125, "HSE06+D3(BJ)": -0.127, "rev-vdW-DF2": -0.112, "RPBE+D3(0)": -0.137}, "top_over_the_well_eV": {"r²SCAN+rVV10": 0.36, "HSE06+D3(BJ)": 0.48, "rev-vdW-DF2": 0.31, "RPBE+D3(0)": 0.13}}, "agreement": {"top_over_the_free_gas": "The 4 functionals span 0.36 eV (154% of r²SCAN+rVV10's value), and differ in sign.", "well_over_the_free_gas": "The 4 functionals span 0.025 eV (20% of r²SCAN+rVV10's value), and agree on the sign.", "note": "At the top the sheet's bonds are 0.37 Å longer in all than when it is empty. By a fit across our cases, that alone lowers RPBE+D3(0)'s value by about 0.3 eV, as the sheet isn't at its own lattice constant, so the spread here isn't that of the fully relaxed methods."}, "the_gas's_vibrations_per_cm": {"about": "Harmonic, with the sheet held still, and negative where imaginary. Those under about 100 are within the noise.", "free": [2467], "at_the_top": [-20, 93, 115, 167, 2451], "along_the_path": -56}, "what_zero_point_energy_would_add_to_the_top_eV": 0.025, "rates": {"about": "Passages a second through one opening, from the gas at 1 bar, by harmonic transition-state theory with no tunnelling: the prefactor times exp(−top/kT). The prefactor has the ideal gas's free energy, and its vibrations and zero-point energy, free and at the top, with the sheet held still and soft or imaginary modes taken as at least 50 cm⁻¹. It counts one saddle, however many alike there are, and assumes that the opening is empty, so it's rough, by a factor of ten or more. A method whose rate would exceed that at which the gas arrives at the channel is left out.", "at_25_C": {"the_gas's_entropy_J_per_mol_K": 192, "log10_of_arrivals_per_s": 8.6, "log10_of_the_prefactor_per_s": 5.6, "log10_of_the_rate_per_s": {"r²SCAN+rVV10": 1.6, "HSE06+D3(BJ)": -0.3, "rev-vdW-DF2": 2.3, "RPBE+D3(0)": 5.8}, "spread_in_decades": 6.2}, "at_400_C": {"the_gas's_entropy_J_per_mol_K": 216, "log10_of_arrivals_per_s": 8.4, "log10_of_the_prefactor_per_s": 6.2, "log10_of_the_rate_per_s": {"r²SCAN+rVV10": 4.4, "HSE06+D3(BJ)": 3.5, "rev-vdW-DF2": 4.7, "RPBE+D3(0)": 6.2}, "spread_in_decades": 2.7}}, "well_before_the_top": {"height_A": 2.18, "from_the_axis_A": 0.06, "tilt_degrees": 86, "own_bonds_A": ["N–N 1.099"], "closest_contacts_A": ["N to H 2.90", "N to H 2.94", "N to H 2.95", "N to H 2.98", "N to C 3.65", "N to H 3.20"], "bader_charge_e": -0.01, "largest_move_of_a_sheet_atom_A": 0.11, "cell_moment_muB": 0}, "top_of_the_path": {"height_A": -0.02, "from_the_axis_A": 0.01, "tilt_degrees": 25, "own_bonds_A": ["N–N 1.099"], "closest_contacts_A": ["N to H 2.41", "N to H 2.42", "N to H 2.52", "N to H 2.53", "N to H 2.54", "N to H 2.55"], "bader_charge_e": -0.01, "widening_A": {"H": 0.1}, "largest_move_of_a_sheet_atom_A": 1.03, "cell_moment_muB": 0, "energy_of_deforming_the_sheet_alone_eV": 0.16}, "path": {"about": "In r²SCAN+rVV10 on the quicker settings and the coarser mesh, with the smearing's entropy. Here energies count from the first image, in which the gas is already near the sheet, at about -0.06 eV from the free gas. The images include the saddles that were climbed. The others are only roughly relaxed, on springs, and can lie a few per cent over those. Of two humps that mirror each other only one was climbed.", "images_height_A": [3.34, 2.81, 2.28, 1.84, 1.4, 0.96, 0.46, -0.02, -0.56, -1.03, -1.47, -1.78, -2.28, -2.81, -3.34], "images_eV": [0.0, -0.03, -0.06, -0.05, 0.01, 0.14, 0.25, 0.28, 0.23, 0.12, 0.0, -0.05, -0.06, -0.03, 0.0], "images_tilt_degrees": [86, 87, 86, 82, 70, 42, 33, 25, 31, 48, 76, 86, 86, 85, 86], "saddles": [{"height_A": -0.02, "eV": 0.28}]}, "structures": {"about": "Cartesian positions in Å, from r²SCAN+rVV10, of the guest and then of 30 of the sheet's atoms about its way.", "cell": [[14.736, 8.508, 0.0], [-14.736, 8.508, 0.0], [0.0, 0.0, 14.0]], "empty": ["C 3.09 -1.78 -0.01", "C 3.11 -0.38 -0.01", "C 4.28 0.34 -0.01", "C -4.32 2.49 0.00", "C -3.09 1.78 0.01", "C -1.88 2.50 0.01", "C -1.85 3.88 0.00", "C -0.60 4.61 0.00", "C 0.62 3.96 0.00", "C 3.12 2.51 0.00", "C 4.29 1.79 0.00", "C 1.84 4.62 0.00", "C 3.09 3.90 0.00", "C -3.09 -3.90 0.00", "C -0.62 -3.96 0.00", "C 0.60 -4.61 0.00", "C 1.85 -3.88 0.00", "C 1.88 -2.50 -0.01", "C -4.29 -1.79 0.00", "C -3.12 -2.51 0.00", "C -4.28 -0.34 0.01", "C -3.11 0.38 0.01", "H -0.62 -2.88 0.00", "H -2.19 -1.97 0.01", "H -2.14 -0.12 0.01", "H -0.97 1.91 0.01", "H 0.62 2.88 0.00", "H 2.19 1.97 0.00", "H 2.14 0.12 -0.01", "H 0.97 -1.91 -0.01"], "well_before_the_top": ["N 0.27 0.41 2.11", "N -0.28 -0.54 2.19", "C 3.09 -1.78 -0.03", "C 3.11 -0.38 -0.05", "C 4.28 0.34 -0.01", "C -4.32 2.49 -0.01", "C -3.09 1.78 -0.05", "C -1.88 2.50 -0.06", "C -1.85 3.88 -0.02", "C -0.60 4.61 -0.01", "C 0.62 3.96 0.01", "C 3.12 2.51 0.02", "C 4.29 1.79 0.00", "C 1.84 4.62 0.02", "C 3.09 3.90 0.02", "C -3.09 -3.90 0.01", "C -0.62 -3.96 0.02", "C 0.60 -4.61 0.00", "C 1.85 -3.88 -0.01", "C 1.89 -2.50 -0.05", "C -4.29 -1.79 -0.01", "C -3.12 -2.51 0.01", "C -4.28 -0.34 -0.03", "C -3.11 0.38 -0.06", "H -0.62 -2.88 0.04", "H -2.19 -1.97 0.03", "H -2.15 -0.12 -0.10", "H -0.97 1.92 -0.10", "H 0.62 2.88 0.03", "H 2.19 1.97 0.04", "H 2.15 0.12 -0.08", "H 0.97 -1.92 -0.08"], "top_of_the_path": ["N -0.11 0.22 -0.51", "N 0.09 -0.20 0.48", "C 3.13 -1.80 -0.69", "C 3.16 -0.40 -0.77", "C 4.31 0.33 -0.50", "C -4.34 2.50 0.42", "C -3.13 1.81 0.69", "C -1.93 2.54 0.78", "C -1.87 3.90 0.50", "C -0.61 4.61 0.35", "C 0.61 3.95 0.26", "C 3.11 2.50 -0.24", "C 4.30 1.78 -0.34", "C 1.83 4.60 0.08", "C 3.08 3.89 -0.07", "C -3.07 -3.89 0.08", "C -0.61 -3.95 -0.25", "C 0.61 -4.61 -0.35", "C 1.86 -3.90 -0.50", "C 1.93 -2.54 -0.77", "C -4.30 -1.78 0.35", "C -3.11 -2.50 0.25", "C -4.31 -0.33 0.50", "C -3.16 0.40 0.78", "H -0.60 -2.87 -0.29", "H -2.18 -1.96 0.30", "H -2.25 -0.12 1.03", "H -1.02 2.01 1.04", "H 0.60 2.87 0.30", "H 2.18 1.96 -0.29", "H 2.25 0.12 -1.02", "H 1.02 -2.00 -1.02"]}, "run_times": ["r²SCAN+rVV10 relaxations of the perfect sheet's unit in VASP, at eight lattice constants (2 atoms): 292 s on 8 vCPUs (AMD EPYC).", "starting structures, relaxed by the learned potential PET-MAD-S 1.6, 2 runs (94 atoms): 113 to 251 s each on 4 vCPUs (AMD EPYC).", "r²SCAN+rVV10 relaxation in VASP, with any trials of other spin states, 7 runs (94 to 96 atoms): 1,096 to 9,699 s each on 16 vCPUs (AMD EPYC, Intel Xeon).", "r²SCAN+rVV10 relaxation in VASP, with any trials of other spin states (2 atoms): 235 s on 8 vCPUs (AMD EPYC).", "a search for resting places and paths, by the learned potential PET-MAD-S 1.6 (96 atoms): 490 s on 8 vCPUs (Intel Xeon).", "r²SCAN+rVV10 relaxation of one image across its path, in VASP, 15 runs (96 atoms): 538 to 1,760 s each on 16 vCPUs (AMD EPYC, Intel Xeon).", "r²SCAN+rVV10 search for a saddle in VASP, with the guest's vibrations and any trials of other spin states there (96 atoms): 9,820 s on 16 vCPUs (AMD EPYC).", "single points in VASP, with any trials of other spin states, by r²SCAN+rVV10, rev-vdW-DF2, RPBE+D3(0), 3 runs (94 to 96 atoms): 5,697 to 11,270 s each on 16 vCPUs (AMD EPYC).", "single points in VASP, with any trials of other spin states, by r²SCAN+rVV10, HSE06+D3(BJ), 3 runs (94 to 96 atoms): 3,533 to 3,994 s each on 32 vCPUs (AMD EPYC, Intel Xeon).", "single points in VASP, with any trials of other spin states, by r²SCAN+rVV10 (94 atoms): 1,946 s on 16 vCPUs (AMD EPYC).", "the guest's vibrations by finite differences, in r²SCAN+rVV10, in VASP (2 atoms): 489 s on 8 vCPUs (AMD EPYC).", "single points in VASP, with any trials of other spin states, by r²SCAN+rVV10, rev-vdW-DF2, RPBE+D3(0) (2 atoms): 229 s on 8 vCPUs (Intel Xeon).", "single points in VASP, with any trials of other spin states, by r²SCAN+rVV10, HSE06+D3(BJ) (2 atoms): 175 s on 8 vCPUs (Intel Xeon).", "single points in VASP, with any trials of other spin states, by r²SCAN+rVV10 (2 atoms): 56 s on 8 vCPUs (AMD EPYC)."]}